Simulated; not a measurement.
{"subject": "A step of wet etching: the Si–Cl bond of Si(OSiH₃)(OH)₂–Cl, attacked in water by water, with 3 further water molecules", "context": "The cluster is a free molecule that stands for one site of SiO₂ with leftover Cl, with no lattice to hold it. The etchant is met in rinses and every aqueous bath. Clusters and etchants are crossed systematically, so this needn't be a workable etch, and one step's rate isn't a film's etch rate.", "cluster_smiles": "O[Si:1](O)(O[SiH3])[Cl:2]", "etchant_smiles": "[OH2:3]", "numbered_atoms": "1 is the centre, 2 leaves it, and 3 or an atom like it attacks. Protons on N, O, S and halogens are free to move, so the names are of the starting forms.", "total_charge": 0, "method": {"search": "A learned potential (OrbMol-v2), with a correction for the solvent that we fitted to DFT, searched at random for the complexes, intermediates and saddles, with protons passing directly or by way of the other molecules. It kept only paths on which the named etchant breaks the named bond, though a water may bind the centre too, and which leave the cluster's other bonds whole. So an attack by another of the molecules, on another bond or on a capping group may be faster. Most of that search ran on a quicker network that we taught to copy the potential, which then refined the lowest. All structures are closed shells, so no path by way of radicals, or of the solid's own electrons and holes, was searched.", "structures_and_vibrations": "B3LYP-D4 in PySCF, in a C-PCM continuum of water with SMD's radii (but at least 2 Å for metals), then converged the lowest candidates, followed each saddle downhill to both its ends by relaxations in short steps, and gave the vibrations, by differences of its forces. Its basis is def2-SVP on H to F, and def2-TZVP on heavier atoms without the main groups' f functions, with diffuse functions on N, chalcogens and halogens. Every structure, vibration and energy here is from DFT or beyond. ", "energies": "Final energies are single points by PySCF, in the def2-TZVPD basis with density fitting, in SMD's continuum of water at 25 °C, with SMD18's radii for Br and I and at least 2 Å for each metal. Elements past Kr have def2's scalar-relativistic core potentials, and there is no other relativity, no spin–orbit coupling and no counterpoise correction. The second continuum is C-PCM, with 1.2 times the van der Waals radii (1.32 Å for H, and at least 2.4 Å for metals) and no surface tensions. The values in a vacuum are on the same structures. There most ions with two or more negative charges don't bind their last electrons, which only the basis holds in. CCSD(T) is a composite estimate of its basis limit in a vacuum, with ωB97M-V's solvation energy added: Hartree–Fock in quadruple zeta, MP2's correlation extrapolated from triple and quadruple zeta (both by PySCF), and Psi4's DLPNO-CCSD(T) less its local MP2 in triple zeta, with its normal cut-offs, but for a tight one on pairs and looser ones on triples. The bases are jun-cc-pV(n+d)Z for H, B to F and Al to Cl, cc-pwCVnZ for the d block, and aug-cc-pwCVnZ less its highest diffuse shell for the heavier p block, with core potentials from Cu on. The d block's outer cores and the heavier p block's d shells are correlated, and other cores are frozen. On 14 small reactions of ours, the local approximation was 0.014 eV (0.6% of their mean size) from canonical CCSD(T) on average, and at most 0.04 eV (3%), and bound every complex a little too weakly.", "charges_and_bond_orders": "Charges, Wiberg's bond orders (both in intrinsic atomic orbitals) and frontier levels are ωB97M-V's in SMD. Atoms are numbered by their lines in that point's own structure, and angles are in degrees.", "free_energies": "A free energy adds to each method's energy the zero-point and thermal terms of a rigid rotor and harmonic oscillator, with Grimme's free-rotor entropy for soft modes, at 1 mol/L. Each state is the lowest arrangement that was found for it, with no symmetry number or entropy of conformers, so values are for one bond. Changes of conformer and of hydrogen bonds, the moves of protons away from an intermediate's centre or within the reactants' and products' complexes, and a metal's uptake of water are all taken to be fast.", "barriers_and_rates": "The barrier is the largest rise in free energy along the path, from the separate reactants, their complex, or any intermediate that is reached before that rise's top. B3LYP-D4, with estimated thermal terms, judges which minima off the path are so reached. But where such a minimum seemed deep enough to raise the barrier, and its way in lay within about 30 kJ/mol of that top, ωB97M-V at 25 °C settles it for all methods. Every method's barrier is along the path that is lowest by ωB97M-V, which needn't be its own lowest. Rates are Eyring's, with no tunnelling or recrossing. The continuum is that of pure water at 25 °C at every temperature, which is a rough stand-in for a hot or concentrated bath, and its own entropy is counted in the energy. Bringing molecules together costs a gas's entropy here, so a barrier from the separate reactants probably grows too fast with temperature, by roughly 15 kJ/mol in 100 K, and these rates give no reliable activation energy."}, "known_errors": "These calculations missed their check against measurements, in every method. On 31 measured rates of molecules in water, ωB97M-V's barriers are 13 kJ/mol (17%) off on average, which is over a hundredfold in rate. It orders 49 of 53 clearly different pairs of molecules' rates rightly, but its differences are about as far off as the measured ones are large. Against 19 etch rates of Si, Ge and their compounds, each taken as one site's barrier, it's 27 kJ/mol (30%) off, and orders only 16 of 21 clear pairs rightly, so it doesn't predict selectivities. Its 22 activation energies are 30 kJ/mol (51%) too low on average. No molecule tested an oxidation, fluoride's attack on Si, or any bond of Si or Ge but Si–O, and nothing tested HfO₂, ZrO₂, a low-k film or any III–V compound but AlN. In our own tests, three new searches in place of the one, with an earlier and less thorough way of following them up, moved 102 barriers by 4 kJ/mol (6%) on average, 13 of them by over 10, and by at most 26. Converging and vibrating the structures again in a triple-zeta basis on every atom moved 21 smaller cases' barriers by 1.2 kJ/mol (1.4%) on average, and by at most 4. The forces leave out the grid's response. Adding it, on a finer grid, moved 34 structures' free energies by 0.3 kJ/mol on average (0.4% of a typical barrier), and by at most 3.", "separate_reactants": {"about": "The zero of every level is the cluster alone at 1 mol/L, and the etchant together with its waters at 13.8 mol/L, which is pure water's 55.3 shared among such clusters, each in the continuum.", "cluster": {"centre": "Si2", "centre's_charge": 1.81, "centre's_neighbours": [{"atoms": "Si2–Cl4", "group": "Cl, which leaves", "length_ang": 2.074, "bond_order": 0.83, "charge": -0.38, "hydrogen_bonds_accepted": 0}, {"atoms": "Si2–O1", "group": "OH", "length_ang": 1.623, "bond_order": 0.77, "charge": -0.91, "hydrogen_bonds_accepted": 0, "angle_from_the_leaving_atom": 110}, {"atoms": "Si2–O3", "group": "OH", "length_ang": 1.625, "bond_order": 0.77, "charge": -0.91, "hydrogen_bonds_accepted": 0, "angle_from_the_leaving_atom": 109}, {"atoms": "Si2–O5", "group": "O(Si)", "length_ang": 1.604, "bond_order": 0.75, "charge": -1.02, "hydrogen_bonds_accepted": 0, "angle_from_the_leaving_atom": 108}], "highest_filled_eV": -11.325, "lowest_empty_eV": 0.578}, "etchant_with_its_waters": {"molecules": "4 H₂O", "highest_filled_eV": -11.552}}, "mechanism": "direct: no adduct of the new group was found to lie on the path", "lowest_path_found": [{"point": "the reactants' complex", "molecules": "Si₂H₅O₃Cl + 4 H₂O", "free_energy_at_25_C_kJ_per_mol": {"ωB97M-V": 7.6, "PBE0-D3(BJ)": 2.1, "r²SCAN-D4": 0.4, "LC-ωPBE-D3(BJ)": 8.1, "CCSD(T)": 10.3, "ωB97M-V in C-PCM": 6.7}, "energy_without_thermal_terms_by_ωB97M-V_kJ_per_mol": -41.1, "centre": "Si2", "centre's_charge": 1.78, "centre's_neighbours": [{"atoms": "Si2–Cl6", "group": "Cl, which leaves", "length_ang": 2.086, "bond_order": 0.81, "charge": -0.4, "hydrogen_bonds_accepted": 0}, {"atoms": "Si2–O1", "group": "OH", "length_ang": 1.614, "bond_order": 0.8, "charge": -0.93, "hydrogen_bonds_accepted": 0, "angle_from_the_leaving_atom": 109}, {"atoms": "Si2–O3", "group": "OH", "length_ang": 1.624, "bond_order": 0.76, "charge": -0.91, "hydrogen_bonds_accepted": 1, "angle_from_the_leaving_atom": 108}, {"atoms": "Si2–O4", "group": "O(Si)", "length_ang": 1.611, "bond_order": 0.74, "charge": -1.01, "hydrogen_bonds_accepted": 0, "angle_from_the_leaving_atom": 109}]}, {"point": "saddle 1", "what": "Between the two ends of its descents, Si2–O10 forms, Si2–Cl6 breaks and H23 moves from O10 to O7.", "unstable_mode_per_cm": "164i", "that_mode_mostly_changes": ["Si2–O10"], "free_energy_at_25_C_kJ_per_mol": {"ωB97M-V": 39.6, "PBE0-D3(BJ)": 43.9, "r²SCAN-D4": 39.5, "LC-ωPBE-D3(BJ)": 44.2, "CCSD(T)": 45.8, "ωB97M-V in C-PCM": 41.1}, "energy_without_thermal_terms_by_ωB97M-V_kJ_per_mol": -8.8, "centre": "Si2", "centre's_charge": 1.77, "centre's_neighbours": [{"atoms": "Si2–Cl6", "group": "Cl, which leaves", "length_ang": 2.163, "bond_order": 0.71, "charge": -0.45, "hydrogen_bonds_accepted": 0}, {"atoms": "Si2–O1", "group": "OH", "length_ang": 1.637, "bond_order": 0.76, "charge": -0.9, "hydrogen_bonds_accepted": 0, "angle_from_the_leaving_atom": 100}, {"atoms": "Si2–O3", "group": "OH", "length_ang": 1.63, "bond_order": 0.76, "charge": -0.9, "hydrogen_bonds_accepted": 1, "angle_from_the_leaving_atom": 101}, {"atoms": "Si2–O4", "group": "O(Si)", "length_ang": 1.618, "bond_order": 0.73, "charge": -1.01, "hydrogen_bonds_accepted": 0, "angle_from_the_leaving_atom": 100}, {"atoms": "Si2–O10", "group": "OH₂", "length_ang": 2.388, "bond_order": 0.17, "charge": -0.76, "hydrogen_bonds_accepted": 0, "angle_from_the_leaving_atom": 177}], "other_imaginary_modes_counted_as_real_per_cm": ["44i"]}, {"point": "the products' complex", "molecules": "Si₂H₆O₄ + Cl⁻ + H₃O⁺ + 2 H₂O", "free_energy_at_25_C_kJ_per_mol": {"ωB97M-V": -20.2, "PBE0-D3(BJ)": -27.1, "r²SCAN-D4": -32.9, "LC-ωPBE-D3(BJ)": -16.0, "CCSD(T)": -13.8, "ωB97M-V in C-PCM": -15.3}, "energy_without_thermal_terms_by_ωB97M-V_kJ_per_mol": -78.7, "centre": "Si2", "centre's_charge": 1.95, "centre's_neighbours": [{"atoms": "Si2–Cl6", "group": "Cl, which leaves", "length_ang": 4.088, "bond_order": 0, "charge": -0.74, "hydrogen_bonds_accepted": 3}, {"atoms": "Si2–O1", "group": "OH", "length_ang": 1.629, "bond_order": 0.77, "charge": -0.93, "hydrogen_bonds_accepted": 0}, {"atoms": "Si2–O3", "group": "OH", "length_ang": 1.66, "bond_order": 0.68, "charge": -0.87, "hydrogen_bonds_accepted": 1}, {"atoms": "Si2–O4", "group": "O(Si)", "length_ang": 1.613, "bond_order": 0.74, "charge": -1.02, "hydrogen_bonds_accepted": 0}, {"atoms": "Si2–O7", "group": "OH", "length_ang": 1.625, "bond_order": 0.77, "charge": -0.93, "hydrogen_bonds_accepted": 0}]}], "barrier": {"at_25_C_kJ_per_mol": {"ωB97M-V": 39.6, "PBE0-D3(BJ)": 43.9, "r²SCAN-D4": 39.5, "LC-ωPBE-D3(BJ)": 44.2, "CCSD(T)": 45.8, "ωB97M-V in C-PCM": 41.1}, "range_over_the_methods_kJ_per_mol": 6.3, "that_range_as_percent_of_ωB97M-V's_barrier": 16, "by_ωB97M-V_it_runs": "from the separate reactants to saddle 1", "its_parts_by_ωB97M-V_kJ_per_mol": {"energy_in_a_vacuum": -4.6, "the_continuum": -4.2, "zero_point_energy": 5.6, "thermal_enthalpy": 1.6, "minus_T_times_entropy": 41.2}, "the_same_rise_by_the_structures'_B3LYP-D4_kJ_per_mol": 43.8}, "rates": [{"celsius": 25, "barrier_by_ωB97M-V_kJ_per_mol": 39.6, "log10_of_the_rate_per_second_in_pure_water": {"ωB97M-V": 5.8, "PBE0-D3(BJ)": 5.1, "r²SCAN-D4": 5.9, "LC-ωPBE-D3(BJ)": 5.1, "CCSD(T)": 4.8, "ωB97M-V in C-PCM": 5.6}}, {"celsius": 80, "barrier_by_ωB97M-V_kJ_per_mol": 48.0, "log10_of_the_rate_per_second_in_pure_water": {"ωB97M-V": 5.8, "PBE0-D3(BJ)": 5.1, "r²SCAN-D4": 5.8, "LC-ωPBE-D3(BJ)": 5.1, "CCSD(T)": 4.9, "ωB97M-V in C-PCM": 5.5}}, {"celsius": 160, "barrier_by_ωB97M-V_kJ_per_mol": 60.3, "log10_of_the_rate_per_second_in_pure_water": {"ωB97M-V": 5.7, "PBE0-D3(BJ)": 5.2, "r²SCAN-D4": 5.7, "LC-ωPBE-D3(BJ)": 5.1, "CCSD(T)": 4.9, "ωB97M-V in C-PCM": 5.5}}], "another_path": {"mechanism": "associative: the centre takes a new group, and the bond breaks afterwards", "points": ["the reactants' complex", {"point": "saddle 2", "what": "Between the two ends of its descents, Si2–O7 forms.", "unstable_mode_per_cm": "159i", "that_mode_mostly_changes": ["Si2–O7"], "free_energy_at_25_C_kJ_per_mol": {"ωB97M-V": 40.2, "PBE0-D3(BJ)": 44.5, "r²SCAN-D4": 39.3, "LC-ωPBE-D3(BJ)": 46.7, "CCSD(T)": 45.6, "ωB97M-V in C-PCM": 39.6}, "energy_without_thermal_terms_by_ωB97M-V_kJ_per_mol": -14.6, "centre": "Si2", "centre's_charge": 1.77, "centre's_neighbours": [{"atoms": "Si2–Cl6", "group": "Cl, which leaves", "length_ang": 2.162, "bond_order": 0.71, "charge": -0.45, "hydrogen_bonds_accepted": 0}, {"atoms": "Si2–O1", "group": "OH", "length_ang": 1.653, "bond_order": 0.71, "charge": -0.88, "hydrogen_bonds_accepted": 1, "angle_from_the_leaving_atom": 99}, {"atoms": "Si2–O3", "group": "OH", "length_ang": 1.613, "bond_order": 0.82, "charge": -0.92, "hydrogen_bonds_accepted": 0, "angle_from_the_leaving_atom": 98}, {"atoms": "Si2–O4", "group": "O(Si)", "length_ang": 1.624, "bond_order": 0.72, "charge": -1.02, "hydrogen_bonds_accepted": 0, "angle_from_the_leaving_atom": 99}, {"atoms": "Si2–O7", "group": "OH₂", "length_ang": 2.352, "bond_order": 0.19, "charge": -0.74, "hydrogen_bonds_accepted": 0, "angle_from_the_leaving_atom": 178}]}, {"point": "intermediate 1", "what": "an adduct", "molecules": "Si₂H₇O₄Cl + 3 H₂O", "free_energy_at_25_C_kJ_per_mol": {"ωB97M-V": 24.4, "PBE0-D3(BJ)": 25.6, "r²SCAN-D4": 21.1, "LC-ωPBE-D3(BJ)": 27.1, "CCSD(T)": 30.3, "ωB97M-V in C-PCM": 24.7}, "energy_without_thermal_terms_by_ωB97M-V_kJ_per_mol": -28.3, "centre": "Si2", "centre's_charge": 1.8, "centre's_neighbours": [{"atoms": "Si2–Cl6", "group": "Cl, which leaves", "length_ang": 2.358, "bond_order": 0.52, "charge": -0.57, "hydrogen_bonds_accepted": 0}, {"atoms": "Si2–O1", "group": "OH", "length_ang": 1.651, "bond_order": 0.74, "charge": -0.91, "hydrogen_bonds_accepted": 0, "angle_from_the_leaving_atom": 88}, {"atoms": "Si2–O3", "group": "OH", "length_ang": 1.665, "bond_order": 0.7, "charge": -0.88, "hydrogen_bonds_accepted": 1, "angle_from_the_leaving_atom": 89}, {"atoms": "Si2–O4", "group": "O(Si)", "length_ang": 1.635, "bond_order": 0.7, "charge": -1.02, "hydrogen_bonds_accepted": 0, "angle_from_the_leaving_atom": 91}, {"atoms": "Si2–O7", "group": "OH₂", "length_ang": 1.828, "bond_order": 0.45, "charge": -0.72, "hydrogen_bonds_accepted": 0, "angle_from_the_leaving_atom": 179}], "imaginary_modes_counted_as_real_per_cm": ["85i"]}, {"point": "saddle 3", "what": "Between the two ends of its descents, Si2–Cl6 breaks and H12 moves from O7 to O9.", "unstable_mode_per_cm": "122i", "that_mode_mostly_changes": ["Si2–Cl6"], "free_energy_at_25_C_kJ_per_mol": {"ωB97M-V": 28.3, "PBE0-D3(BJ)": 29.5, "r²SCAN-D4": 24.0, "LC-ωPBE-D3(BJ)": 33.4, "CCSD(T)": 37.1, "ωB97M-V in C-PCM": 26.2}, "energy_without_thermal_terms_by_ωB97M-V_kJ_per_mol": -20.6, "centre": "Si2", "centre's_charge": 1.87, "centre's_neighbours": [{"atoms": "Si2–Cl6", "group": "Cl, which leaves", "length_ang": 2.67, "bond_order": 0.3, "charge": -0.7, "hydrogen_bonds_accepted": 0}, {"atoms": "Si2–O1", "group": "OH", "length_ang": 1.638, "bond_order": 0.76, "charge": -0.9, "hydrogen_bonds_accepted": 0, "angle_from_the_leaving_atom": 84}, {"atoms": "Si2–O3", "group": "OH", "length_ang": 1.649, "bond_order": 0.73, "charge": -0.88, "hydrogen_bonds_accepted": 1, "angle_from_the_leaving_atom": 81}, {"atoms": "Si2–O4", "group": "O(Si)", "length_ang": 1.616, "bond_order": 0.74, "charge": -1.01, "hydrogen_bonds_accepted": 0, "angle_from_the_leaving_atom": 86}, {"atoms": "Si2–O7", "group": "OH₂", "length_ang": 1.754, "bond_order": 0.52, "charge": -0.74, "hydrogen_bonds_accepted": 0, "angle_from_the_leaving_atom": 177}], "other_changing_bonds": [{"atoms": "O7–H12", "length_ang": 1.046, "bond_order": 0.61}, {"atoms": "O9–H12", "length_ang": 1.47, "bond_order": 0.22}], "other_imaginary_modes_counted_as_real_per_cm": ["14i"]}, "the products' complex"], "barrier_at_25_C_kJ_per_mol": {"ωB97M-V": 40.2, "PBE0-D3(BJ)": 44.5, "r²SCAN-D4": 39.3, "LC-ωPBE-D3(BJ)": 46.7, "CCSD(T)": 45.6, "ωB97M-V in C-PCM": 39.6}}, "net_reaction": {"about": "That bond's reaction with the neutral reagent, between separate molecules in the continuum with no explicit water, each at 1 mol/L but for water, which is pure. Against eight measured equilibria, ωB97M-V's net reactions are 28 kJ/mol (109%) too favourable for the four in which HF replaces a borate's OH, and 6 (47%) off on average for the rest.", "smiles": "O + O[Si](O)(Cl)O[SiH3] >> Cl + O[Si](O)(O)O[SiH3]", "free_energy_at_25_C_kJ_per_mol": {"ωB97M-V": -11.6, "PBE0-D3(BJ)": -6.4, "r²SCAN-D4": -11.6, "LC-ωPBE-D3(BJ)": -9.4, "CCSD(T)": -11.8, "ωB97M-V in C-PCM": -17.3}, "energy_without_thermal_terms_by_ωB97M-V_kJ_per_mol": 2.6}, "starts_in_the_search": 10059, "series": ["Si–Cl, with OH or OSiH₃ on the centre, in which what changes is the number of OSiH₃ groups on the centre", "Si(OSiH₃)(OH)₂–Cl with each etchant"], "structures_ang": {"the separate cluster": ["O -0.398 1.892 -1.157", "Si 0.564 0.752 -0.519", "O 1.664 0.321 -1.635", "Cl 1.550 1.488 1.151", "O -0.366 -0.469 -0.054", "Si -1.171 -1.394 1.054", "H -0.012 2.698 -1.533", "H 2.376 -0.298 -1.409", "H -0.539 -1.226 2.383", "H -1.083 -2.805 0.616", "H -2.585 -0.959 1.102"], "the reactants' complex": ["O -1.357 0.984 -0.800", "Si -1.117 -0.606 -0.667", "O 0.330 -1.022 -0.057", "O -1.276 -1.243 -2.138", "Si -1.401 -2.553 -3.136", "Cl -2.583 -1.422 0.573", "O 2.468 0.775 -0.544", "O -0.877 2.543 1.274", "O 1.697 1.819 1.850", "O 0.843 -0.702 2.500", "H -1.197 1.576 -0.005", "H 1.754 0.103 -0.529", "H -1.510 -2.049 -4.522", "H -2.609 -3.331 -2.777", "H -0.195 -3.402 -2.993", "H -1.428 2.304 2.036", "H 2.354 2.382 2.286", "H 0.052 2.347 1.553", "H 2.270 1.334 -1.312", "H 1.166 0.230 2.452", "H 2.083 1.555 0.975", "H 0.490 -0.951 0.935", "H 0.044 -0.670 3.049"], "saddle 1": ["O 2.690 0.197 1.010", "Si 1.195 -0.316 0.586", "O 0.752 -0.223 -0.979", "O 0.005 -0.048 1.650", "Si -1.374 -0.652 2.324", "Cl 1.454 -2.451 0.816", "O -1.702 2.518 0.166", "O 1.270 -2.132 -2.753", "O -1.921 0.357 -1.499", "O 0.974 2.056 0.425", "H 3.333 -0.497 1.220", "H -1.948 3.324 -0.314", "H -1.028 -1.646 3.367", "H -2.209 -1.293 1.281", "H -2.105 0.481 2.933", "H 2.040 -1.907 -3.300", "H -0.984 0.093 -1.353", "H 1.491 -2.993 -2.363", "H -1.901 1.774 -0.456", "H 1.415 2.401 -0.366", "H -2.444 -0.359 -1.105", "H 0.980 -0.974 -1.599", "H 0.016 2.289 0.310"], "the products' complex": ["O -1.735 0.093 0.212", "Si -0.570 1.149 -0.213", "O 0.686 1.113 0.872", "O -1.229 2.621 -0.235", "Si -2.548 3.600 -0.376", "Cl -1.020 -2.912 -0.091", "O 0.103 0.851 -1.662", "O 1.247 -2.618 2.026", "O 2.407 -0.882 0.606", "O 1.338 -1.616 -1.639", "H -1.541 -0.876 0.153", "H 0.486 1.244 1.813", "H -2.744 3.954 -1.801", "H -2.295 4.824 0.417", "H -3.750 2.901 0.137", "H 2.006 -1.611 1.240", "H 0.573 -0.005 -1.795", "H 1.737 -3.448 2.142", "H 0.490 -2.834 1.424", "H 1.842 -0.062 0.754", "H 2.156 -1.198 -0.327", "H 0.605 -2.184 -1.290", "H 1.754 -2.105 -2.367"], "saddle 2": ["O 0.212 1.562 -0.682", "Si 0.182 0.929 0.844", "O -1.073 0.006 1.265", "O 1.633 0.651 1.518", "Si 2.713 1.187 2.644", "Cl -0.379 2.709 1.936", "O 0.868 -0.980 -0.346", "O -0.991 -1.842 -2.171", "O -1.792 -2.411 0.381", "O -1.556 0.741 -2.697", "H -2.449 1.013 -2.434", "H -1.253 -0.908 0.910", "H 3.858 0.249 2.625", "H 2.093 1.194 3.990", "H 3.177 2.552 2.301", "H 0.294 -1.307 -1.081", "H 1.729 -0.795 -0.750", "H 0.173 2.531 -0.726", "H -0.791 -2.371 -2.957", "H -2.752 -2.494 0.489", "H -1.642 -2.342 -0.590", "H -1.284 -0.948 -2.488", "H -0.968 1.073 -1.982"], "intermediate 1": ["O 0.971 1.704 1.341", "Si 0.043 0.383 0.995", "O 0.758 -1.092 0.705", "O -1.589 0.477 0.979", "Si -2.945 0.201 1.872", "Cl 0.044 -0.121 3.299", "O 0.063 0.767 -0.793", "O -1.702 -0.442 -2.287", "O 2.299 0.811 -2.067", "O 3.144 -1.367 -0.705", "H 1.138 2.301 0.595", "H 0.948 0.806 -1.303", "H -3.040 1.142 3.011", "H -2.991 -1.196 2.362", "H -4.092 0.431 0.959", "H -1.725 -1.397 -2.110", "H 2.750 0.032 -1.648", "H -2.600 -0.132 -2.086", "H -0.623 0.293 -1.365", "H 3.135 -2.188 -1.220", "H 2.840 1.583 -1.840", "H 0.877 -1.626 1.506", "H 2.299 -1.368 -0.200"], "saddle 3": ["O 0.902 1.700 1.317", "Si 0.040 0.387 0.854", "O 0.813 -1.068 0.799", "O -1.573 0.408 0.957", "Si -2.900 0.115 1.893", "Cl 0.024 -0.192 3.460", "O 0.083 0.686 -0.874", "O -1.790 -0.220 -2.369", "O 2.258 0.658 -2.137", "O 3.217 -1.332 -0.603", "H 1.037 2.376 0.634", "H 0.983 0.706 -1.407", "H -2.990 1.075 3.014", "H -2.911 -1.278 2.389", "H -4.065 0.314 0.996", "H -1.873 -1.184 -2.285", "H 2.749 -0.062 -1.656", "H -2.652 0.129 -2.087", "H -0.671 0.318 -1.462", "H 3.262 -2.198 -1.037", "H 2.774 1.469 -2.004", "H 0.900 -1.460 1.687", "H 2.385 -1.348 -0.078"]}, "run_times": ["search by a learned potential (OrbMol-v2) plus a model of solvation, 4 runs (11 to 23 atoms): 74 to 978 s each on 16 vCPUs (AMD EPYC, Intel Xeon).", "convergence of saddles, with the descents to their ends, by B3LYP-D4 in C-PCM water, in PySCF, 3 runs (23 atoms): 462 to 568 s each on 8 vCPUs (AMD EPYC, Intel Xeon).", "relaxation of the lowest candidates by B3LYP-D4 in C-PCM water, in PySCF, 5 runs (23 atoms): 79 to 481 s each on 8 vCPUs (AMD EPYC, Intel Xeon).", "vibrations by B3LYP-D4 in C-PCM water, in PySCF, 6 runs (23 atoms): 460 to 730 s each on 16 vCPUs (AMD EPYC, Intel Xeon).", "relaxation of the lowest candidates by B3LYP-D4 in C-PCM water, in PySCF, 5 runs (2 to 12 atoms): 16 to 278 s each on 4 vCPUs (AMD EPYC).", "vibrations by B3LYP-D4 in C-PCM water, in PySCF, 5 runs (2 to 12 atoms): 7 to 267 s each on 4 vCPUs (AMD EPYC, Intel Xeon).", "search by a learned potential (OrbMol-v2) plus a model of solvation, 2 runs (2 to 3 atoms): 9 to 10 s each on 4 vCPUs (AMD EPYC).", "def2-TZVPD single points in PySCF, in four functionals in SMD water, and in ωB97M-V also in C-PCM and a vacuum, 11 runs (2 to 23 atoms): 9 to 812 s each on 4 vCPUs (AMD EPYC, Intel Xeon)."]}